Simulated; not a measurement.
{"formula": "Tl4Y3NpS8", "space_group": "R-3m", "property": "magnetic ground state among collinear orders", "method": {"name": "r²SCAN+rVV10", "program": "dft", "known_error": "On compounds of Ce, Yb and the actinides in our tests, it told rightly whether a magnet has a net moment or is an antiferromagnet in 29 of 41, and gave moments to 30 of 43 that have no magnetic order."}, "notes": ["The moments are spins alone, and a site's is that within a sphere whose radius is about 0.4 of its atom's shortest bond.", "The values with spin–orbit coupling rest on a further run, with no atom moved and the spins started along c. All the others leave it out. A small change in an actinide's spin doesn't show that the coupling matters little.", "A partly filled 5f shell has several states in r²SCAN, and a calculation can end in one that is up to 0.1 eV per atom above the lowest, with another gap and another ranking of the magnetic orders.", "The moments on neptunium are the spins alone, without the orbital moment, which opposes the spin and is usually as large or larger. The real moments on neptunium, and their order, may be quite different, or they may vanish.", "r²SCAN puts the filled 5f levels of neptunium too high and the empty ones too low, so the real gap may be much wider than r²SCAN's.", "With spin–orbit coupling a gap in r²SCAN+rVV10 is usually too narrow, so it needn't be nearer the real one than the gap without."], "caution": "Some of these results are doubtful; see the notes after them.", "values": {"magnetic_order": "antiferromagnetic", "kind_of_order_is_decided_in_this_method": true, "net_moment_μB_per_formula_unit": 0.0, "site_moments_μB": {"Np": [3.58, -3.58]}, "with_spin_orbit": {"sizes_of_spin_moments_μB": {"Np": 3.42}}, "without_it_on_the_same_k_points": {"sizes_of_spin_moments_μB": {"Np": 3.58}}, "list_of_orders": [{"order": "the ground state's order (spins opposed in 2/3 of the Np–Np pairs at 8.05 Å and 1/3 at 8.77 Å)", "energy_meV_per_magnetic_atom": -2.7}, {"order": "spins opposed in 2/3 of the Np–Np pairs at 8.05 Å and 2/3 at 8.77 Å", "energy_meV_per_magnetic_atom": -2.1}, {"order": "spins opposed in none of the Np–Np pairs at 8.05 Å and all at 8.77 Å", "energy_meV_per_magnetic_atom": -0.6}, {"order": "parallel spins", "energy_meV_per_magnetic_atom": 0}]}, "structure": {"cell": {"a": 8.053, "c": 22.311}, "sites": [["Tl", "3a", 0, 0, 0], ["Tl", "9e", 0.5, 0, 0], ["Y", "9d", 0.5, 0, 0.5], ["Np", "3b", 0, 0, 0.5], ["S", "6c", 0, 0, 0.2332], ["S", "18h", 0.164, 0.836, 0.0996]], "relaxed_in": "r²SCAN+rVV10", "starting_structure": "a calculated one from the Alexandria database"}, "ground_state": {"method": "r²SCAN+rVV10", "program": "dft", "energy_above_hull_meV_per_atom": 4}, "notes_on_the_results": {"notes": ["By their coarse meshes of k-points, the list's energies can be several meV off.", "Spins are opposed in 2/3 of the Np–Np pairs at 8.05 Å and in 1/3 at 8.77 Å. The spins form alternating (101) layers, 6.7 Å apart. With its spins parallel, the net moment is 4.00 μB per formula unit, which counts the spin outside the spheres too.", "This is the lowest state found from four collinear starts. The list's distances and energies, per Np, are from rougher runs with fewer k-points, on the structure relaxed from parallel spins. With the full k-points, and relaxed only where that promised a gain, this state lies 2.4 meV per Np below parallel spins. Relaxing this order promised next to no gain, so its structure is the one to which the parallel start relaxed.", "The ground state's band edges weren't searched for again with spin–orbit coupling, so its gap with that may be too wide."]}}